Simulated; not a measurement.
{"property": "hyperfine couplings of a paramagnetic defect, as ESR and ENDOR would see them", "host": "silicon", "formula": "Si", "defect": "Bi on a site of Si next to an interstitial N", "symbol": "Bi_Si–N_i", "charge": 1, "spin_S": "1/2", "method": "Every coupling is calculated by DFT, and not measured, in the plane-wave PAW program VASP 6.6.1 (a patched build), with the tensors as in Szász, Hornos, Marsman and Gali (Phys. Rev. B 88, 075202). Each is under its method's name: the screened hybrid HSE06; DD-PBE0, an unscreened hybrid with a share of 1/ε∞ = 0.089 of exact exchange (with ε∞ from HSE06 in our DFT code); the meta-GGA r²SCAN; or the GGA PBEsol. With less exact exchange a trapped carrier tends to spread further. The cell has 216 sites, on r²SCAN's lattice from our DFT code, with the Γ point alone, a cutoff of 400 eV and the PAW files Bi_d, N and Si_GW. The starting structure and the spin came from an earlier search over sites, shapes and spins, in r²SCAN and HSE06 in our DFT code. HSE06 relaxed it at that spin, aiming at forces under 0.05 eV/Å. Each method was then made self-consistent at that one structure and spin, from HSE06's orbitals. To show the one k-point's error, which is probably smaller in the hybrids, PBEsol was also run on a 2×2×2 Monkhorst–Pack mesh. The contact term includes VASP's perturbative term for the core's polarisation at N, which VASP finds with a GGA's potential in every method. It leaves out the frozen core's polarisation at Bi and Si. No quadrupole coupling is given for Bi, as the field gradient there depends too much on the PAW file or on spin–orbit coupling. The calculation is scalar-relativistic, with no spin–orbit coupling, and so has no g shift and no orbital term. It has no vibrations either. Nuclear spins, moments and abundances are from EasySpin's table, after Stone (IAEA INDC(NDS)-0658 and 0650).", "lab_check": "For nuclei other than transition-metal guests' own, the method passed its check against 73 measured couplings of 45 centres: HSE06's median error in a coupling's size was 7%, with 65 within 30%. DD-PBE0's was 7%, r²SCAN's 10% and PBEsol's 19%. HSE06's median error in 16 measured quadrupole couplings' sizes was 8%, and 58 of 71 centres had the point group of their source's model. Signs weren't checked, and many of the measured values were read from abstracts or from others' tables. Another 8 measured centres have no finished calculation.", "known_error": "In tests in HSE06 on a few centres, the largest coupling of the atom with the most spin changed by up to 7% in a cell twice as large (5 centres, in SiC, AlN, Si₃N₄ and HfO₂), by up to 3% with a higher cutoff and finer grids (9 centres), and by under 1% when relaxed further (10). In the first two of those tests, weaker couplings changed by up to 11% and 6%. All of those were at the Γ point. For five more centres in smaller cells of InGaZnO₄, In₂O₃ and ZnO, three of them at a mean-value point, the higher cutoff and finer grids changed none by over 4%. In narrower gaps the spin reaches further, and the errors are larger: for Se⁺ in Si, in PBEsol, 512 sites on a mesh changed the nearest Si's coupling by about 20%, and a weaker one by over a factor of two. Each PAW file was tested on a few small radicals or free ions, against all-electron X2C in PySCF in the same functional, with the coupling's operator by our own code. Each isotope below has VASP's error in a for the worst test with s-like spin, and for the worst with pure p or d spin, whose a comes from polarisation alone, where there was such a test. Those errors are percentages of the all-electron HSE06 value, and a positive one lies on the side away from zero. With p or d spin, much of r²SCAN's and PBEsol's difference from HSE06 in a is this error in the core's treatment, so b and the atoms' spins compare the functionals more fairly. The field gradients weren't tested in that way. Quadrupole couplings of B, Zn, Ga, Ge and In may be somewhat off. Searching 61 defects again, with three times the random moves, found a lower state at 7 of their 183 stable charges (4%).", "definitions": "Couplings are for H = S·A·I, with the state's whole spin S, and include the sign of the isotope's magnetic moment. The isotropic part a is the contact term. The axial part b is half of the dipolar principal value of largest size, so an axial tensor has a + 2b along its axis and a − b across it. At g = 2, 28.0 MHz splits a line by 1 mT. Vzz is the electric field gradient's principal value of largest size, and η is |Vxx − Vyy|/|Vzz|. In the methods other than HSE06, b and Vzz are from the principal values whose axes lie nearest to HSE06's. An atom's spin is the net spin, in electrons, of all the space that is nearer to it than to any other atom, so a vacancy's is shared among its neighbours. The parts by angular momentum are those within its PAW sphere, which misses much of a diffuse orbital and can take in some of a neighbour's. Places are in Å from the defect's middle. They and the axes are in the Cartesian frame of the primitive cell below. A small v is a vacancy.", "notes": ["In PBEsol the largest coupling of the atom with the most spin differs between the one k-point and the mesh by 31% of the larger, so the other methods' values may be rough too."], "structure_in_HSE06": {"in_words": "One N lies between the sites, with 3 Si at 1.73 to 1.76 Å. One Bi lies on a 4-fold site of Si, with 5 Si at 2.64 to 3.38 Å. Those two atoms are 3.95 Å apart. Of the host's other atoms, these have drawn apart: Si–Si from 2.36 to 3.08 Å.", "atoms_as_element_x_y_z_spin": ["N -1.35 1.35 -0.51 0.03", "Bi 1.35 -1.35 0.51 0.06", "Si -0.99 1.00 1.15 0.34", "Si -0.21 0.22 -1.16 0.02", "Si -2.53 2.54 -1.04 0.02", "Si 0.01 -2.98 2.09 0.00", "Si 2.98 -0.01 2.08 0.00", "Si 3.00 -2.99 -0.89 0.17", "Si -4.01 1.20 -2.24 0.01", "Si -1.20 4.01 -2.24 0.01"]}, "spin_on_all_atoms_by_element": {"HSE06": {"Bi": 0.07, "N": 0.03, "Si": 0.9}, "DD-PBE0": {"Bi": 0.06, "N": 0.03, "Si": 0.91}, "r²SCAN": {"Bi": 0.05, "N": 0.03, "Si": 0.92}, "PBEsol": {"Bi": 0.05, "N": 0.02, "Si": 0.93}, "PBEsol on the mesh": {"Bi": 0.07, "N": 0.03, "Si": 0.91}}, "isotopes": {"²⁰⁹Bi": {"I": "9/2", "γ/2π_MHz/T": 6.962, "Q_barn": -0.516, "natural_abundance_percent": 100.0, "tests_on_radicals": {"with s-like spin": {"all_electron_a_in_HSE06_MHz": 4787, "VASP's_error_percent": {"HSE06": 11, "r²SCAN": 16, "PBEsol": 15}}, "with pure p spin": {"all_electron_a_in_HSE06_MHz": -1416, "VASP's_error_percent": {"HSE06": 11, "r²SCAN": 11, "PBEsol": 9}}, "VASP's_error_in_b_in_HSE06_percent": 3}}, "¹⁴N": {"I": "1", "γ/2π_MHz/T": 3.078, "Q_barn": 0.02044, "natural_abundance_percent": 99.632, "tests_on_radicals": {"with s-like spin": {"all_electron_a_in_HSE06_MHz": 127, "VASP's_error_percent": {"HSE06": 2, "r²SCAN": 13, "PBEsol": 5}}, "with pure p spin": {"all_electron_a_in_HSE06_MHz": 26.2, "VASP's_error_percent": {"HSE06": 6, "r²SCAN": 67, "PBEsol": 22}}, "VASP's_error_in_b_in_HSE06_percent": 3}}, "²⁹Si": {"I": "1/2", "γ/2π_MHz/T": -8.465, "natural_abundance_percent": 4.6832, "tests_on_radicals": {"with s-like spin": {"all_electron_a_in_HSE06_MHz": -416, "VASP's_error_percent": {"HSE06": 1, "r²SCAN": -5, "PBEsol": 2}}, "with pure p spin": {"all_electron_a_in_HSE06_MHz": -145, "VASP's_error_percent": {"HSE06": 3, "r²SCAN": -15, "PBEsol": 8}}, "VASP's_error_in_b_in_HSE06_percent": -1}}}, "about_the_shells": "No symmetry was imposed on the runs. The approximate point group has those of the crystal's operations that keep the nearby atoms within 0.07 Å (0.2 Å in a flexible network, if its bonds match), and the main spins and their couplings within 15%, in HSE06 or on a mesh if one was run. Spins and tensors are averaged over it, since the supercell and its k-point often have less symmetry than the defect. Where they split like nuclei by more than that, the group found is too low. A shell is the nuclei of one element that lie about as far from the defect's middle and whose principal values match within about 5% of the largest, by symmetry or by chance. Its values are their mean, and its place, neighbours and axis are those of one of them. Only the defect's own atoms, those with the most spin and the most strongly coupled are given, and none that lies nearly as close to the defect's image in the next cell. The values are for one frozen structure, whose spin can be gathered on fewer atoms than ESR finds. A real centre that hops or tunnels between like distortions shows their average, and one on another of the host's sites may differ.", "approximate_point_group": "Cs", "shells": [{"nucleus": "²⁰⁹Bi", "count": 1, "role": "the defect's own", "place_Å": "1.35 -1.35 0.51", "from_the_nearest_atom_with_the_most_spin_Å": 3.38, "neighbours": "4 Si at 2.64 to 2.77 Å", "spin_on_each_atom": {"HSE06": 0.065, "DD-PBE0": 0.062, "r²SCAN": 0.05, "PBEsol": 0.051, "PBEsol on the mesh": 0.067}, "spin_in_its_sphere_in_HSE06": {"s": 0.03, "p": 0.006, "d": 0.009}, "isotropic_a_MHz": {"HSE06": 3542, "DD-PBE0": 3327, "r²SCAN": 3474, "PBEsol": 2719, "PBEsol on the mesh": 3044}, "axial_b_MHz": {"HSE06": 65.7, "DD-PBE0": 51.8, "r²SCAN": 64.2, "PBEsol": 31.8, "PBEsol on the mesh": 45.2}, "principal_values_in_HSE06_MHz": [3673, 3537, 3415]}, {"nucleus": "¹⁴N", "count": 1, "role": "the defect's own", "caution": "Some of these results are doubtful; see the notes after them.", "place_Å": "-1.35 1.35 -0.51", "from_the_nearest_atom_with_the_most_spin_Å": 1.73, "neighbours": "3 Si at 1.73 to 1.76 Å", "spin_on_each_atom": {"HSE06": 0.031, "DD-PBE0": 0.026, "r²SCAN": 0.03, "PBEsol": 0.018, "PBEsol on the mesh": 0.029}, "spin_in_its_sphere_in_HSE06": {"s": 0.003, "p": 0.014}, "isotropic_a_MHz": {"HSE06": 9.54, "DD-PBE0": 8.05, "r²SCAN": 11.5, "PBEsol": 5.28, "PBEsol on the mesh": 7.56}, "core's_part_of_a_in_HSE06_MHz": -0.98, "axial_b_MHz": {"HSE06": 1.46, "DD-PBE0": 1.19, "r²SCAN": 1.29, "PBEsol": 0.71, "PBEsol on the mesh": 1.34}, "principal_values_in_HSE06_MHz": [12.5, 8.17, 8.0], "axis_of_b_in_HSE06": "0.70 -0.70 0.16", "quadrupole_coupling_eQVzz/h_MHz": {"HSE06": -2.43, "DD-PBE0": -2.33, "r²SCAN": -2.32, "PBEsol": -2.12, "PBEsol on the mesh": -2.22}, "η_in_HSE06": 0.54, "notes_on_the_results": {"caution": ["Between the one k-point and the mesh, PBEsol differs by over a third in this shell's largest hyperfine coupling, so every method is rough there."]}}, {"nucleus": "²⁹Si", "count": 1, "role": "the one with the most spin in HSE06", "place_Å": "-0.99 1.00 1.15", "neighbours": "1 N at 1.73 Å and 3 Si at 2.30 to 2.56 Å", "spin_on_each_atom": {"HSE06": 0.342, "DD-PBE0": 0.29, "r²SCAN": 0.325, "PBEsol": 0.198, "PBEsol on the mesh": 0.265}, "spin_in_its_sphere_in_HSE06": {"s": 0.015, "p": 0.124, "d": 0.002}, "isotropic_a_MHz": {"HSE06": -115, "DD-PBE0": -88.2, "r²SCAN": -133, "PBEsol": -58.9, "PBEsol on the mesh": -91.2}, "axial_b_MHz": {"HSE06": -41.4, "DD-PBE0": -35.6, "r²SCAN": -39.7, "PBEsol": -24.7, "PBEsol on the mesh": -32.5}, "principal_values_in_HSE06_MHz": [-198, -74.4, -73.2], "axis_of_b_in_HSE06": "0.70 -0.70 -0.17"}, {"nucleus": "²⁹Si", "count": 1, "place_Å": "3.00 -2.99 -0.89", "from_the_nearest_atom_with_the_most_spin_Å": 6.0, "neighbours": "3 Si at 2.34 Å and 1 Bi at 2.71 Å", "spin_on_each_atom": {"HSE06": 0.174, "DD-PBE0": 0.163, "r²SCAN": 0.175, "PBEsol": 0.132, "PBEsol on the mesh": 0.153}, "spin_in_its_sphere_in_HSE06": {"s": 0.009, "p": 0.065}, "isotropic_a_MHz": {"HSE06": -70.2, "DD-PBE0": -58.8, "r²SCAN": -78.5, "PBEsol": -44.2, "PBEsol on the mesh": -63.7}, "axial_b_MHz": {"HSE06": -20.9, "DD-PBE0": -19.8, "r²SCAN": -21.1, "PBEsol": -15.9, "PBEsol on the mesh": -18.4}, "principal_values_in_HSE06_MHz": [-112, -49.7, -48.8], "axis_of_b_in_HSE06": "0.59 -0.59 -0.55"}, {"nucleus": "²⁹Si", "count": 1, "place_Å": "-2.53 2.54 -1.04", "from_the_nearest_atom_with_the_most_spin_Å": 3.08, "neighbours": "1 N at 1.76 Å and 3 Si at 2.33 to 2.41 Å", "spin_on_each_atom": {"HSE06": 0.023, "DD-PBE0": 0.024, "r²SCAN": 0.026, "PBEsol": 0.024, "PBEsol on the mesh": 0.021}, "spin_in_its_sphere_in_HSE06": {"s": 0.006, "p": 0.01, "d": 0.001}, "isotropic_a_MHz": {"HSE06": -55.4, "DD-PBE0": -55.2, "r²SCAN": -58.2, "PBEsol": -50.7, "PBEsol on the mesh": -45.5}, "axial_b_MHz": {"HSE06": -3.37, "DD-PBE0": -3.28, "r²SCAN": -3.36, "PBEsol": -2.86, "PBEsol on the mesh": -3.11}, "principal_values_in_HSE06_MHz": [-62.1, -52.4, -51.6], "axis_of_b_in_HSE06": "0.47 -0.47 0.75"}, {"nucleus": "²⁹Si", "count": 2, "place_Å": "-1.21 3.97 3.39", "from_the_nearest_atom_with_the_most_spin_Å": 3.73, "neighbours": "4 Si at 2.34 to 2.36 Å", "spin_on_each_atom": {"HSE06": 0.027, "DD-PBE0": 0.026, "r²SCAN": 0.027, "PBEsol": 0.023, "PBEsol on the mesh": 0.027}, "spin_in_its_sphere_in_HSE06": {"s": 0.003, "p": 0.009, "d": 0.001}, "isotropic_a_MHz": {"HSE06": -21.9, "DD-PBE0": -18.7, "r²SCAN": -22.3, "PBEsol": -14.4, "PBEsol on the mesh": -20.5}, "axial_b_MHz": {"HSE06": -3.33, "DD-PBE0": -3.24, "r²SCAN": -3.39, "PBEsol": -2.83, "PBEsol on the mesh": -3.09}, "principal_values_in_HSE06_MHz": [-28.5, -18.9, -18.2], "axis_of_b_in_HSE06": "0.62 -0.49 -0.62"}, {"nucleus": "²⁹Si", "count": 1, "place_Å": "5.63 -5.62 -0.77", "from_the_nearest_atom_with_the_most_spin_Å": 9.56, "neighbours": "4 Si at 2.36 Å", "spin_on_each_atom": {"HSE06": 0.019, "DD-PBE0": 0.019, "r²SCAN": 0.019, "PBEsol": 0.019, "PBEsol on the mesh": 0.021}, "spin_in_its_sphere_in_HSE06": {"s": 0.002, "p": 0.005, "d": 0.001}, "isotropic_a_MHz": {"HSE06": -17.9, "DD-PBE0": -17.0, "r²SCAN": -18.9, "PBEsol": -14.4, "PBEsol on the mesh": -15.2}, "axial_b_MHz": {"HSE06": -2.05, "DD-PBE0": -2.07, "r²SCAN": -2.15, "PBEsol": -1.99, "PBEsol on the mesh": -2.06}, "principal_values_in_HSE06_MHz": [-22.0, -16.3, -15.5], "axis_of_b_in_HSE06": "-0.54 0.54 0.64"}, {"nucleus": "²⁹Si", "count": 2, "place_Å": "-5.32 -0.16 4.72", "from_the_nearest_atom_with_the_most_spin_Å": 5.73, "neighbours": "4 Si at 2.34 to 2.36 Å", "spin_on_each_atom": {"HSE06": 0.01, "DD-PBE0": 0.01, "r²SCAN": 0.01, "PBEsol": 0.009, "PBEsol on the mesh": 0.011}, "spin_in_its_sphere_in_HSE06": {"s": 0.001, "p": 0.003}, "isotropic_a_MHz": {"HSE06": -9.04, "DD-PBE0": -8.03, "r²SCAN": -9.11, "PBEsol": -6.14, "PBEsol on the mesh": -8.31}, "axial_b_MHz": {"HSE06": -1.09, "DD-PBE0": -1.05, "r²SCAN": -1.08, "PBEsol": -0.92, "PBEsol on the mesh": -1.09}, "principal_values_in_HSE06_MHz": [-11.2, -8.1, -7.8], "axis_of_b_in_HSE06": "0.60 0.54 -0.59"}], "agreement_between_methods": {"about": "Each is against HSE06. The overlap is 1 − Σ|s − s′|/Σ(|s| + |s′|) over all atoms, and is 1 where their spins are the same. The counts and the mean are over the shells above that have a principal value of 5 MHz or more in HSE06, and the mean is of the changes' sizes, in the principal value whose axis lies nearest to that of HSE06's largest.", "DD-PBE0": {"overlap_of_the_atoms'_spins": 0.93, "shells_with_the_same_sign_of_a": "8 of 8", "same_strongest_shell": true, "mean_change_in_the_largest_principal_value_percent": 10}, "r²SCAN": {"overlap_of_the_atoms'_spins": 0.95, "shells_with_the_same_sign_of_a": "8 of 8", "same_strongest_shell": true, "mean_change_in_the_largest_principal_value_percent": 5}, "PBEsol": {"overlap_of_the_atoms'_spins": 0.77, "shells_with_the_same_sign_of_a": "8 of 8", "same_strongest_shell": true, "mean_change_in_the_largest_principal_value_percent": 29}}, "host_crystal": {"space_group": "Fd-3m", "primitive_cell_Å": ["0.0000 2.7221 -2.7221", "-2.7221 -2.7221 0.0000", "0.0000 2.7221 2.7221"], "supercell_matrix": [[-3, -6, -3], [-3, 0, 3], [-3, 0, -3]], "nearest_image_Å": 16.3}, "run_times": ["a rough start in PBEsol or PBEsol+U, an HSE06 relaxation, and the couplings in HSE06 and then in the three other methods, and in PBEsol on a mesh, in VASP (217 atoms): 6,599 s on 32 vCPUs (AMD EPYC)."]}